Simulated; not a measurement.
{"formula": "Cd2GeAs4", "space_group": "Pnma", "property": "Seebeck coefficient against doping and temperature", "of": {"carriers": "electrons"}, "method": {"name": "Boltzmann equation at a constant relaxation time, on r²SCAN's bands with spin–orbit coupling", "program": "The DFT code and BoltzTraP2 26.3.1", "known_error": "In our tests on 18 doped crystals with gaps under 1 eV in r²SCAN, it missed 76 measured coefficients by 24 μV/K in the median, and nine in ten by under 100. Our checks add no k-points between the lines that a note describes, so a value can occasionally be off by several times what they show, above all where many bands cross near an edge, as in a supercell."}, "notes": ["The undoped values hang on the gap, and the coefficient above all on the assumption that electrons and holes have the same relaxation time. At 300 K they hold only for a perfect crystal, since a real one's defects can outnumber so few carriers.", "Each mass is that of one parabolic band with as many electrons and the same conductivity or Seebeck coefficient. Those are of the electrons alone, and count the undoped crystal's own among them.", "The values without an axis are for grains of all orientations side by side.", "While one sign of carrier conducts, the coefficient depends on how the relaxation time changes with energy, and not on its length. The second set of values has scattering in proportion to the density of states, which in doped crystals missed measurements by more, nearly always falling short, and sometimes had the wrong sign.", "The highest power factor is sought among the dopings of 10¹⁷ to 10²¹ per cm³ that give the coefficient the carriers' own sign, and leave the Fermi level within 0.5 eV of the gap.", "Doping only moves the Fermi level in the static crystal's bands, which is crude at 10²¹ per cm³. Phonon drag and polarons are left out, and whether the crystal can be so doped or so heated isn't calculated."], "caution": "Some of these results are doubtful; see the notes after them.", "structure": {"cell": {"a": 7.292, "b": 7.466, "c": 12.738}, "sites": [["Cd", "8d", 0.0948, 0.021, 0.1298], ["Ge", "4c", 0.4184, 0.25, 0.9184], ["As", "4c", 0.0942, 0.25, 0.9622], ["As", "4c", 0.1103, 0.25, 0.4219], ["As", "8d", 0.0439, 0.5108, 0.6749]], "relaxed_in": "r²SCAN", "starting_structure": "a measured one from the Crystallography Open Database"}, "values": {"net_doping_per_cm3": [1e+18, 1e+19, 1e+20, 1e+21], "seebeck_coefficient_microvolt_per_K": {"300 K": [-320, null, -87, -17], "600 K": [-387, -281, -152, -37], "900 K": [-187, -305, -200, -59]}, "seebeck_coefficient_with_scattering_by_density_of_states_microvolt_per_K": {"300 K": [-253, null, 22, -10], "600 K": [-318, null, null, -13], "900 K": [-196, -206, null, -13]}, "seebeck_coefficient_by_axis_microvolt_per_K": {"a": {"300 K": [-312, -141, -91, -4], "600 K": [-350, -276, -157, -21], "900 K": [-24, -252, -200, -45]}, "b": {"300 K": [-324, -156, -109, -27], "600 K": [-411, -309, -180, -51], "900 K": [-249, -346, -229, -73]}, "c": {"300 K": [null, null, null, -6], "600 K": [null, null, -126, -19], "900 K": [-214, -291, -171, -41]}}, "conductivity_over_relaxation_time_1e18_per_ohm_m_s": {"300 K": [null, null, 11, 55], "600 K": [0.17, 1.3, 9.8, 52], "900 K": [0.63, 1.2, 8.3, 48]}, "conductivity_over_relaxation_time_by_axis_1e18_per_ohm_m_s": {"a": {"300 K": [0.097, 0.86, 5.2, 28], "600 K": [0.089, 0.64, 4.8, 25], "900 K": [0.4, 0.62, 4.1, 23]}, "b": {"300 K": [0.16, 1.5, 12, 90], "600 K": [0.17, 1.3, 12, 85], "900 K": [0.7, 1.4, 11, 79]}, "c": {"300 K": [null, null, null, 48], "600 K": [null, null, 13, 45], "900 K": [0.8, 1.6, 10, 42]}}, "undoped_seebeck_coefficient_microvolt_per_K": {"300 K": null, "600 K": -227, "900 K": -152}, "undoped_seebeck_coefficient_with_scattering_by_density_of_states_microvolt_per_K": {"300 K": -615, "600 K": -301, "900 K": -184}, "undoped_seebeck_coefficient_by_axis_microvolt_per_K": {"a": {"300 K": -436, "600 K": -115, "900 K": 23}, "b": {"300 K": null, "600 K": -244, "900 K": -217}, "c": {"300 K": null, "600 K": null, "900 K": -186}}, "undoped_conductivity_over_relaxation_time_1e18_per_ohm_m_s": {"300 K": null, "600 K": 0.091, "900 K": 0.6}, "undoped_conductivity_over_relaxation_time_by_axis_1e18_per_ohm_m_s": {"a": {"300 K": 0.00041, "600 K": 0.052, "900 K": 0.39}, "b": {"300 K": null, "600 K": 0.092, "900 K": 0.66}, "c": {"300 K": null, "600 K": null, "900 K": 0.76}}, "undoped_carriers_of_each_sign_per_cm3": {"300 K": 3300000000000000.0, "600 K": 4.9e+17, "900 K": 4.2e+18}, "fermi_level_above_the_conduction_band_bottom_eV": {"300 K": [-0.03, 0.05, 0.19, 0.42], "600 K": [-0.12, -0.01, 0.15, 0.42], "900 K": [-0.16, -0.09, 0.1, 0.4]}, "conductivity_mass_in_electron_masses": {"300 K": [null, null, 0.25, 0.51], "600 K": [0.21, 0.22, 0.29, 0.55], "900 K": [0.29, 0.29, 0.34, 0.59]}, "seebeck_mass_in_electron_masses": {"300 K": [null, null, 0.66, 0.57], "600 K": [0.41, 0.44, 0.67, 0.62], "900 K": [0.58, 0.59, 0.7, 0.67]}, "highest_power_factor_over_relaxation_time_1e10_W_per_m_K2_s": {"300 K": null, "600 K": 25, "900 K": 37}, "doping_at_that_power_factor_per_cm3": {"300 K": null, "600 K": 2e+20, "900 K": 2e+20}, "seebeck_coefficient_at_that_power_factor_microvolt_per_K": {"300 K": null, "600 K": -121, "900 K": -151}, "with_a_coefficient_of_at_least_100_microvolt_per_K": {"highest_power_factor_over_relaxation_time_1e10_W_per_m_K2_s": {"300 K": null}, "doping_at_that_power_factor_per_cm3": {"300 K": null}, "seebeck_coefficient_at_that_power_factor_microvolt_per_K": {"300 K": null}}, "gap_of_these_bands_eV": 0.39}, "ground_state": {"method": "r²SCAN", "program": "dft", "energy_above_hull_meV_per_atom": 2, "magnetic_order": "none"}, "notes_on_the_results": {"notes": ["The undoped crystal's own electrons and holes change the coefficient by 10 μV/K or more up to 10¹⁸ per cm³ at 600 K and up to 10¹⁹ at 900 K, and the second set's often at heavier doping and lower temperature too. Those values hang on the gap, and on giving electrons and holes the same relaxation time. r²SCAN usually makes a gap too narrow. HSE06 gives these bands a gap of 0.66 eV.", "The bands have a gap of 0.39 eV, against a gap of 0.39 eV without spin–orbit coupling.", "The sums count the calculated bands' states within 1.2 eV of the band edges, with BoltzTraP2's limit on the Fermi function's argument (fd._FD_XMAX) set to 60. For the second set, our script finds the mean squared velocity at each energy in bins of 0.005 meV, on up to eight randomly shifted k-meshes.", "BoltzTraP2 interpolated the bands from 717 k-points that symmetry leaves distinct, and misses further points near the edges by about 1 meV. The crystal's lattice planes lie up to 12.7 Å apart, so each k-point near a band edge was put on a line of 12 across the zone, at right angles to those planes. As a check, the sums were repeated with lines of half as many, and with a Fourier series that is smoother from one line to the next, each time with other random shifts. That changes the given tables of Seebeck coefficients and conductivities by 5% or less, with a coefficient's size taken as at least 86 μV/K and at most 500. Any that it changes by over 5%, or doesn't give, is null, as is an axis's coefficient wherever its conductivity is. So is any mass or power factor that rests on one, or itself changes by over 10%, or whose best doping isn't settled.", "The remaining notes are on the crystal's structure and ground state.", "In r²SCAN, a gap as narrow as this crystal's is often half the real one, or less."]}, "run_times": {"this_property": ["r²SCAN+SOC single point with band energies, 7 runs (28 atoms, 36 k-points): from 65 s (bands at 18 k-points) to 2.9 min (bands at 46 k-points) on 16 vCPUs (AMD EPYC), summing to 17 min.", "r²SCAN+SOC single point with band energies, 5 runs (28 atoms, 36 k-points): from 3.4 min (bands at 81 k-points) to 12 min (bands at 82 k-points) on 16 vCPUs (Intel Xeon), summing to 38 min.", "BoltzTraP2, band interpolation and Boltzmann transport, 3 runs (28 atoms, 16 bands): from 18 s (717 irreducible k-points) to 28 s (609 irreducible k-points) on 4 vCPUs (AMD EPYC), summing to 70 s.", "Together these used 15 vCPU-hours."]}}